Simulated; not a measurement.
{"formula": "GdRu2Ge2", "space_group": "I4/mmm", "property": "magnetic ground state among collinear orders", "method": {"name": "r²SCAN", "program": "dft", "known_error": "On compounds whose moments are Gd's in our tests, it told rightly whether a magnet has a net moment or is an antiferromagnet in 74 of 88, and gave a net moment to 14 of the 68 antiferromagnets. Its competing phases and elements may have used one too. Put on one zero, their energies agreed within 0.13 meV per atom in nine of ten, but about one magnetic run in fifty ended in another state."}, "notes": ["The moments are spins alone, and a site's is that within a sphere whose radius is about 0.4 of its atom's shortest bond.", "r²SCAN can choose the wrong magnetic order in a metal."], "caution": "Some of these results are doubtful; see the notes after them.", "structure": {"cell": {"a": 4.251, "c": 9.854}, "sites": [["Gd", "2a", 0, 0, 0], ["Ru", "4d", 0, 0.5, 0.25], ["Ge", "4e", 0, 0, 0.3682]], "relaxed_in": "r²SCAN", "starting_structure": "a calculated one from the Open Quantum Materials Database"}, "values": {"magnetic_order": "ferromagnetic", "kind_of_order_is_decided_in_this_method": false, "net_moment_μB_per_formula_unit": 7.22, "magnetisation_T": 0.94, "site_moments_μB": {"Gd": 7.11}, "spin_polarisation_at_fermi_level_percent": -9, "list_of_orders": [{"order": "parallel spins", "energy_meV_per_magnetic_atom": 0}, {"order": "spins opposed in half of the Gd–Gd pairs at 4.25 Å and half at 5.77 Å", "energy_meV_per_magnetic_atom": 4.7}, {"order": "spins opposed in 1/4 of the Gd–Gd pairs at 4.25 Å and 3/4 at 5.77 Å", "energy_meV_per_magnetic_atom": 6.9}, {"order": "spins opposed in all of the Gd–Gd pairs at 4.25 Å and half at 5.77 Å", "energy_meV_per_magnetic_atom": 9.8}]}, "measured": ["Measured: saturation moment per atom 1.4 μB (in a saturating field, 2 K, vibrating-sample magnetometry)."], "ground_state": {"method": "r²SCAN", "program": "dft", "energy_above_hull_meV_per_atom": 0}, "notes_on_the_results": {"notes": ["By their coarse meshes of k-points, the list's energies can be several meV off.", "The polarisation is averaged over about 0.1 eV, and is negative since it favours the minority spin.", "The magnetic order is undecided, since the lowest states are too close to rank with confidence. One of them has opposed spins and no net moment, and the values are for another.", "This is the lowest state found from five collinear starts. The list's distances and energies, per Gd, are from rougher runs with fewer k-points, on the structure relaxed from parallel spins. With the full k-points, and relaxed only where that promised a gain, the best other state lies 2.1 meV per Gd higher. The list leaves out further states, from +12.6 up."]}}